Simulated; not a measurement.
{"formula": "Fe2RhCu", "space_group": "Cmmm", "property": "band gap", "method": {"name": "HSE06, without phonons or spin–orbit coupling", "program": "dft", "known_error": "In our tests HSE06 closed several narrow gaps, of up to 0.3 eV, and an optical one of 0.75 eV. A zero can also be false where the real crystal has a lower symmetry."}, "notes": ["The remaining notes are on the crystal's structure and ground state.", "r²SCAN puts the magnetic metals Cr, Fe and Co too low in energy beside many of their compounds, so one that has been made can seem unstable, most of all where that element is among its competing phases.", "r²SCAN can give a metal moments that are too large, or that the real one lacks, and can choose the wrong order."], "caution": "The crystal's structure or ground state is in some doubt; see the notes after the results.", "structure": {"cell": {"a": 5.207, "b": 7.065, "c": 2.758}, "sites": [["Fe", "4e", 0.25, 0.25, 0], ["Rh", "2c", 0.5, 0, 0.5], ["Cu", "2d", 0, 0, 0.5]], "relaxed_in": "r²SCAN", "starting_structure": "a calculated one from the Alexandria database"}, "values": {"band_gap_eV": 0.0}, "ground_state": {"method": "r²SCAN", "program": "dft", "energy_above_hull_meV_per_atom": 123, "band_gap_eV": 0.0, "magnetic_order": "ferromagnetic"}, "notes_on_the_results": {"notes": ["Neither spin has a gap at the Fermi level in HSE06.", "The remaining notes are on the crystal's structure and ground state.", "The ground state leaves out spin–orbit coupling, which is strong on Rh, and can change or remove the moments, and with them the order and any gap."]}, "run_times": {"this_property": ["HSE06 single point with band energies (4 atoms, 324 k-points, bands at 8 k-points, spin-polarised): 10 s on 16 vCPUs (AMD EPYC).", "HSE06 single point (4 atoms, 324 k-points, spin-polarised): 11 s on 16 vCPUs (AMD EPYC).", "Together these used 5.6 vCPU-minutes."]}}